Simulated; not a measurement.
{"formula": "Ca5MgIn4", "space_group": "P4/mmm", "property": "orbital make-up of the electronic states", "method": {"name": "r²SCAN, with Löwdin's projections of the states", "program": "our DFT code", "known_error": "In our tests on 61 crystals, our DFT code and VASP agreed within 0.05 eV on a centre and 1 point on a share nine times in ten, but another choice of orbitals often changes a share by 10 to 60% of itself, and typically moves a centre by 0.1 eV, or by 0.3 for an early metal's d and 0.7 for a metal's p."}, "notes": ["Our DFT code projects the states on free atoms' orbitals, made orthogonal by Löwdin's method, and our own script averages over energy, so counts and shares are approximate.", "A shell's centre is the mean energy of the middle 80% of its filled states, over all its element's atoms, and its marks are the means around their 10% and 90% points. Its count includes its share of the bonds, so a formally empty shell has one too.", "Energies are from the Fermi level, and states are counted down to −17 eV. A shell may have gaps between its marks, so its centre is a mean and needn't be a level. Weight in a distant band can pull a mark far out, and the centre too.", "Densities of states are of both spins, and are converged to about 5%, except beside narrow peaks and in dips. Those at the Fermi level are averaged over about 0.1 eV, so beside a steep edge they take in its tail.", "The rest of the states lies in shells that aren't named, such as most elements' outer s, or in no orbital, as between the atoms. Most metals' empty p shells aren't projected on, so their neighbours' counts and shares take in part of that weight.", "The empty d shell of Ca is projected on for the shares, and not for the counts.", "The d shell of Ca is wide enough to take in part of the neighbours' states, so its weight at the Fermi level can be too high.", "These states are calculated without spin–orbit coupling, which would split In 5p."], "structure": {"cell": {"a": 3.855, "c": 19.383}, "sites": [["Ca", "1a", 0, 0, 0], ["Ca", "2g", 0, 0, 0.1967], ["Ca", "2g", 0, 0, 0.3935], ["Mg", "1d", 0.5, 0.5, 0.5], ["In", "2h", 0.5, 0.5, 0.0971], ["In", "2h", 0.5, 0.5, 0.298]], "relaxed_in": "r²SCAN", "starting_structure": "a calculated one from the Alexandria database"}, "values": {"filled_shells": {"In 5s": {"electrons_per_atom": 1.6, "centre_eV": -5.28, "lower_mark_eV": -6.7, "upper_mark_eV": -2.4}, "In 5p": {"electrons_per_atom": 2.8, "centre_eV": -1.54, "lower_mark_eV": -4.2, "upper_mark_eV": -0.4}}, "states_at_the_fermi_level_per_eV_per_atom": 0.48, "mean_states_per_eV_per_atom_in_ranges_from_the_fermi_level": {"−1.5 to 0 eV": 0.59, "−0.3 to 0 eV": 0.48, "0 to 0.3 eV": 0.48, "0 to 1.5 eV": 0.5}, "shares_at_the_fermi_level_percent": {"In 5p": 42, "Ca 3d": 41, "In 5s": 4, "the rest": 14}, "states_at_the_fermi_level_per_eV_per_atom_of_its_element": {"Ca 3d": 0.39, "In 5s": 0.044, "In 5p": 0.51}}, "ground_state": {"method": "r²SCAN", "program": "our DFT code", "energy_above_hull_meV_per_atom": 17, "magnetic_order": "none"}, "notes_on_the_results": {"notes": ["Within 1.5 eV of the Fermi level the density of states, per eV and atom and averaged over about 0.1 eV, is highest (0.73) at −1.35 eV. Within 1.5 eV of the Fermi level it is lowest (0.41) at +0.55 eV."]}, "run_times": {"this_property": ["Our DFT code, r²SCAN single point with density of states, 2 runs (10 atoms, 243 k-points, 1,156-point k-mesh for the density of states): 20 to 21 s each on 16 vCPUs (AMD EPYC).", "Of these, the runs added for the analysis of the shells (methods run: r²SCAN) used 5.6 vCPU-minutes.", "Of these, the runs added for the analysis of the Fermi level (methods run: r²SCAN) used 5.3 vCPU-minutes.", "A calculation may also rest on runs that weren't added for it."]}}